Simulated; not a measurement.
{"formula": "CdZnSe2", "space_group": "Pnma", "property": "surface energy and band edges", "of": {"face": "(0 1 5)", "termination": "CdSe, with Se at 0.21 Å beneath it as cut"}, "method": {"name": "r²SCAN+rVV10 on a slab, with HSE06 for the band edges that are marked so", "program": "dft", "known_error": "In our tests on ten faces, ionisation energies were on average 0.4 eV off in HSE06 and 0.8 in r²SCAN, and up to 1.1 and 1.7 too low (MgO), and seven faces' affinities 0.3 and 0.4 eV off on average, and up to 0.9 and 1.2; the surface energy is untested."}, "notes": ["The cut breaks 4.8 Cd–Se (2.64 to 3.07 Å) and 4.8 Zn–Se (2.42 to 2.47 Å) bonds per nm², for the two new faces together.", "The slab is bare and stoichiometric. A learned potential (PET-OMat) chose its cut and starting positions, from which r²SCAN+rVV10 relaxed it, with its middle held. A reconstruction may have been missed.", "The remaining notes are on the crystal's structure and ground state.", "The gap in r²SCAN+rVV10 is typically 20 to 30% too narrow, by our tests."], "caution": "Some of these results are doubtful; see the notes after them.", "values": {"surface_energy_J_per_m2": null, "ionisation_energy_eV": 5.41, "electron_affinity_eV": 4.3, "ionisation_energy_hse06_eV": 5.67, "electron_affinity_hse06_eV": 4.1, "gap_at_face_eV": 1.11, "tensile_surface_stress_averaged_over_directions_N_per_m": 0.5, "outer_atoms_move_out_from_slab_middle_A": {"Se": 0.51, "Cd": -0.47}}, "structure": {"cell": {"a": 6.739, "b": 3.949, "c": 14.593}, "sites": [["Cd", "4c", 0.1737, 0.25, 0.0909], ["Zn", "4c", 0.3036, 0.25, 0.8374], ["Se", "4c", 0.163, 0.25, 0.6846], ["Se", "4c", 0.2877, 0.25, 0.4305]], "relaxed_in": "r²SCAN+rVV10", "starting_structure": "a calculated one from the Alexandria database", "slab": {"atoms": 128, "thickness_A": 18.8, "surface_cell": {"a": 6.74, "b": 24.55, "gamma": 90.0}}}, "ground_state": {"method": "r²SCAN+rVV10", "program": "dft", "energy_above_hull_meV_per_atom": 85, "magnetic_order": "none"}, "notes_on_the_results": {"notes": ["Relaxed in a learned potential, the crystal would itself distort in this face's cell. That may have lowered the surface energy by up to 0.22 J/m², so it isn't given as a value. The slab's free planes may have distorted too, so its other values are less sure.", "Another cut of this face, which the learned potential puts about as low or lower, wasn't calculated to the end or failed a check.", "The remaining notes are on the crystal's structure and ground state.", "Another structure of this formula, one built by analogy in space group I-42d, lies 81 meV per atom below the crystal."]}, "run_times": {"this_property": ["The learned potential PET-OMat, first guess at the structure, which DFT may not use (16 atoms): 10 s on 4 vCPUs (AMD EPYC).", "The learned potential PET-OMat, screening and relaxations of candidate slabs, 3 runs (at most 128 atoms): from 1.7 min (1 face) to 6.8 min (15 faces) on 16 vCPUs, summing to 11 min.", "r²SCAN+rVV10 relaxation in a fixed cell, 8 runs (cell with vacuum): from 8 s (16 atoms, 15 k-points, 5 steps) to 2.2 min (80 atoms, 3 k-points, 7 steps) on 16 vCPUs, summing to 8.7 min.", "r²SCAN+rVV10 single point, 6 runs (16 atoms): from 21 s (8 k-points, cell with vacuum) to 46 s (33 k-points) on 4 vCPUs (Intel Xeon), summing to 3.4 min.", "r²SCAN+rVV10 single point, 10 runs (cell with vacuum): from 10 s (32 atoms, 10 k-points) to 67 s (80 atoms, 3 k-points) on 16 vCPUs, summing to 5.8 min.", "r²SCAN+rVV10 single point with band energies, 4 runs (cell with vacuum): from 24 s (32 atoms, 18 k-points, bands at 26 k-points) to 8.2 min (128 atoms, 3 k-points, bands at 10 k-points) on 16 vCPUs, summing to 16 min.", "r²SCAN+rVV10 single point with band energies, 2 runs (16 atoms, bands at 1 k-point): 20 s (30 k-points) and 26 s (40 k-points) on 4 vCPUs (Intel Xeon).", "HSE06 single point (16 atoms, 40 k-points): 28 s on 32 vCPUs (Intel Xeon).", "HSE06 single point, 4 runs (cell with vacuum): from 38 s (16 atoms, 8 k-points) to 3.9 min (80 atoms, 2 k-points) on 16 vCPUs, summing to 11 min.", "Together these used 14 vCPU-hours.", "These runs were for 4 cuts of its faces together."]}}